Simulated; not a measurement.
{"step": "SiI2* → SiI* + I*", "face": "CoSi₂(110)", "about": "Part of a network of reactions for the thermal atomic layer deposition of CoSi2 on itself. The slab was cut from the crystal at rev-vdW-DF2's lattice (a = 5.349 Å), and is 7.6 Å thick, with its lowest 60% of atoms held and Co and Si outermost. In rev-vdW-DF2 its surface energy is 16% above that of the lowest face that was tried, (111), at chemical potentials midway between those of the film's equilibria with its two neighbouring solids. In rev-vdW-DF2's tests of this slab with Cl, CO and an adatom, a finer k-mesh than the energies' moved an energy of adsorption by up to 0.03 eV (1.8%), a wider cell (where the site was the same) by 0.02 eV (1.3%), and more held layers by 0.03 eV (1.8%), where the percentages are of those energies' mean size.", "method": "Plane-wave PAW DFT in our DFT code. rev-vdW-DF2 made the structures and vibrations, from starts that learned potentials proposed, and r²SCAN+rVV10, optB88-vdW and RPBE are single points on those structures. optB88-vdW is close kin to rev-vdW-DF2, so their agreement shows little, and RPBE has no dispersion, so it binds large fragments too weakly. A star marks what is adsorbed. Each fragment is alone in its cell on a clean face, where a film that grows is crowded and rough. Energies are electronic, with no zero-point energy unless they say so. The slab is Co30Si60, with its lowest 54 atoms held, in a cell of 1.21 nm² by 25 Å, with a dipole correction. Its k-mesh is 2×2 shifted for structures and 3×3 shifted for energies, which are extrapolated from a Gaussian smearing of 0.2 eV. Each energy had a search for lower electronic states. rev-vdW-DF2's also tested for a magnet, and the other methods have spin only where it found one. Wavenumbers are with the slab held still, so by the reduced mass the stretch of a bond to one of its atoms is too low, by up to about half where that atom is much the lighter. Reactants and products are each at their lowest found, and apart, from runs that aren't among those timed here. Free molecules and solids were relaxed in rev-vdW-DF2 too, in cells and meshes of their own, and each method has one cutoff for them and the slab. Atoms count as bonded within 1.22 times the sum of their covalent radii plus 0.1 Å, and hollows of different stacking aren't told apart.", "search": "The learned potential PET-MAD began 18 scans and 40 guesses with the bonds half made, and refined the lowest, which it also tried at 24 other places. Another learned potential climbed from 32 copies of the lowest tops. DFT tried 4 of the lowest paths, and a lower one may exist. Moves between sites and conformers are taken to be faster than the step. One calculator jumped between all these structures, which is the likely cause of any warning on its trajectory's energy.", "known_errors": ["Against 15 barriers of small molecules on Ru, Rh, Ir and NiAl, derived from measurements (three are those of functionals that match molecular beams, one of them RPBE), the mean absolute error was 0.41 eV (46% of the mean size) in rev-vdW-DF2, 0.50 (55%) in r²SCAN+rVV10, 0.35 (39%) in optB88-vdW and 0.16 (18%) in RPBE. On average rev-vdW-DF2 put the 7 from the gas 0.56 eV (77%) too low, the 5 splittings on the surface 0.29 eV (31%) too low and the 3 recombinations 0.28 eV (22%) too high. In rev-vdW-DF2, 29 differences between them of over 0.2 eV (0.87 on average) were 58% off, and 86% had the right sign. So rev-vdW-DF2 missed our pass mark (0.2 eV and 25%, with differences under 50% off and 85% right in sign). RPBE met it. Trends between faces are barely tested. No measured case had a halogen, a precursor or a large ligand, or was on Mo or a silicide.", "A random 162 steps were searched again on PET-MAD alone, about three times as hard and from another seed. In rev-vdW-DF2 its top was over 0.1 eV lower (about 14% of a typical barrier) in 24, and that much higher in 11. Only 10 of the lower ones were converged saddles that lead to the products, and those were at most 0.5 eV lower.", "As a test of the program alone, VASP made r²SCAN+rVV10 single points on the same structures for 1099 steps of smaller fragments without spin. Its barriers differed from our DFT code's by a mean 0.004 eV (0.6% of their mean size), and by at most 0.03."], "outcome": "The top is a saddle that was converged on DFT's forces, with a negative curvature along its mode. DFT relaxations from its two sides gave the structures before and after it. Those could stop at 0.05 eV/Å, so either may be a shelf and no true minimum.", "top_above_the_reactants_eV": {"rev-vdW-DF2": 0.27, "r²SCAN+rVV10": 0.16, "optB88-vdW": 0.24, "RPBE": 0.2, "range": "0.11 eV, 51% of their mean size (0.11 eV without RPBE)"}, "top_above_the_free_molecule_eV": {"rev-vdW-DF2": -2.4, "r²SCAN+rVV10": -2.84, "optB88-vdW": -2.34, "RPBE": -1.47, "range": "1.37 eV, 61% of their mean size (0.50 eV without RPBE)", "signs": "agree"}, "reaction_energy_eV": {"rev-vdW-DF2": -0.55, "r²SCAN+rVV10": -0.93, "optB88-vdW": -0.44, "RPBE": -0.71, "range": "0.49 eV, 75% of their mean size (0.49 eV without RPBE)", "signs": "agree"}, "rates": {"about": "By transition-state theory, at kT/h over the highest in free energy of the top and the two sides, with no tunnelling, diffusion or count of equivalent paths. Where two fragments meet, a constant is per site, and is to be multiplied by both coverages. The adsorbate's atoms vibrate harmonically on a rigid slab, with imaginary modes and those under 50 cm⁻¹ raised to that, which understates the entropy of what is loosely bound.", "°C": [200, 300, 400], "forward": {"rev-vdW-DF2_zero_point_change_to_the_top_eV": 0.0, "rev-vdW-DF2_prefactor_over_the_top_at_300_°C_per_s": "2.5e+12", "log10_rate_constant_per_s": {"rev-vdW-DF2": [9.5, 10.0, 10.4], "r²SCAN+rVV10": [10.7, 11.0, 11.2], "optB88-vdW": [9.8, 10.3, 10.6], "RPBE": [10.2, 10.6, 10.9], "range": [1.2, 1.0, 0.8], "range_without_RPBE": [1.2, 1.0, 0.8]}}, "backward": {"rev-vdW-DF2_zero_point_change_to_the_top_eV": 0.0, "rev-vdW-DF2_prefactor_over_the_top_at_300_°C_per_s": "3.1e+12", "log10_rate_constant_per_s": {"rev-vdW-DF2": [3.8, 5.3, 6.4], "r²SCAN+rVV10": [1.0, 3.0, 4.4], "optB88-vdW": [5.3, 6.6, 7.5], "RPBE": [2.8, 4.5, 5.7], "range": [4.3, 3.6, 3.1], "range_without_RPBE": [4.3, 3.6, 3.1]}}, "from_the_gas": {"about": "Of an ideal gas that is trapped at every collision, and then either leaves or takes this step, on 15 sites a nm².", "collisions_per_site_and_s_at_10_Pa": [4800.0, 4400.0, 4000.0], "log10_chance_per_collision": {"rev-vdW-DF2": [0.0, 0.0, 0.0], "r²SCAN+rVV10": [0.0, 0.0, 0.0], "optB88-vdW": [0.0, 0.0, 0.0], "RPBE": [0.0, 0.0, 0.0], "range": [0.0, 0.0, 0.0], "range_without_RPBE": [0.0, 0.0, 0.0]}}}, "in_rev-vdW-DF2": {"apart": {"SiI2*": "I to 1 Co (×2); Si to 1 Co and 2 Si", "I*": "I to 1 Co and 1 Si", "SiI*": "Si to 2 Co and 4 Si"}, "along_the_path": {"before": {"eV_against_the_top_on_the_structures_mesh": -0.19, "parting_I1–Si2_Å": 2.67, "bonded": "I to 1 Co; Si to 1 Co and 1 Si"}, "top": {"eV_against_the_top_on_the_structures_mesh": 0.0, "parting_I1–Si2_Å": 3.32, "bonded": "I to 1 Co and 1 Si; Si to 1 Co and 1 Si"}, "after": {"eV_against_the_top_on_the_structures_mesh": -0.9, "parting_I1–Si2_Å": 5.32, "bonded": "I to 1 Co and 1 Si; Si to 2 Co and 4 Si"}}, "at_the_top": {"bonds_to_the_slab_Å": {"I1–Co(s)": [2.64], "I1–Si(s)": [2.81], "Si2–Co(s)": [2.14], "Si2–Si(s)": [2.37]}, "own_bonds_Å": {"Si2–I3": 2.46}, "bader_charge_e": -0.05, "bader_charges_e": {"I1": -0.28, "Si2": 0.64, "I3": -0.4}, "work_function_eV": {"clean": 5.09, "with_it": 4.88}, "d_band_centre_of_the_bonded_atoms_when_clean_eV": -1.17, "largest_move_of_a_slab_atom_Å": 0.21, "wavenumbers_cm-1": "54i 19 23 50 55 107 113 223 458", "structure_Å": "I1 0.00 0.00 2.36; Si2 -2.76 1.74 1.79; I3 -4.04 1.79 3.88; Co(s) -0.72 -1.01 0.03; Si(s) -0.32 1.27 -0.13; Co(s) -2.07 2.68 -0.01; Si(s) -2.71 0.17 0.01"}}, "notes": ["No barrier was sought between the gas and its adsorbed state."], "run_times": ["a search for a fragment's poses with the learned potential PET-MAD (93 atoms): 750 s on 16 vCPUs (Intel Xeon).", "a search for a step's saddles with the learned potential PET-MAD (93 atoms): 1,750 s on 16 vCPUs (Intel Xeon).", "rev-vdW-DF2 search for a saddle and its ends in our DFT code, with the learned potential PET-MAD choosing the steps, 3 runs (93 atoms): 408 to 1,489 s each on 16 vCPUs (Intel Xeon).", "rev-vdW-DF2 relaxation of a slab in our DFT code (90 atoms): 25 s on 16 vCPUs (AMD EPYC).", "rev-vdW-DF2 single point on a slab in our DFT code, with a search for lower electronic states, 3 runs (90 to 93 atoms): 59 to 470 s each on 16 vCPUs (AMD EPYC, Intel Xeon).", "r²SCAN+rVV10 single point on a slab in our DFT code, with a search for lower electronic states, 2 runs (90 to 93 atoms): 132 to 265 s each on 16 vCPUs (AMD EPYC).", "optB88-vdW single point on a slab in our DFT code, with a search for lower electronic states, 2 runs (90 to 93 atoms): 154 s each on 16 vCPUs (Intel Xeon).", "RPBE single point on a slab in our DFT code, with a search for lower electronic states, 2 runs (90 to 93 atoms): 38 to 46 s each on 16 vCPUs (AMD EPYC, Intel Xeon).", "searches for saddles and their ends with a learned potential, and not DFT (93 atoms): 22 s on one shared H100.", "rev-vdW-DF2 force constants of an adsorbate by finite differences in our DFT code (93 atoms): 269 s on 16 vCPUs (AMD EPYC)."]}